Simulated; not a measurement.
{"formula": "VCoNiZn", "space_group": "P4mm", "property": "magnetic moments under pressure", "method": {"name": "r²SCAN, from cells of slightly less and more volume with the shape and atoms relaxed, at 0 K", "program": "dft", "known_error": "In our tests of r²SCAN on three strongly magnetic metals, the net moment's fall with pressure was within 12% of the measured one in two of them, but three times too small in YFe₂, and in 29 crystals whose d ln m/d ln V was 1 or more, another meta-GGA found no magnetic order in half, and typically differed by a factor of two in the rest."}, "notes": ["The remaining notes are on the crystal's structure and ground state.", "r²SCAN puts the magnetic metals Cr, Fe and Co too low in energy beside many of their compounds, so one that has been made can seem unstable, most of all where that element is among its competing phases.", "r²SCAN can give a metal moments that are too large, or that the real one lacks, and can choose the wrong order."], "caution": "Some of these results are doubtful; see the notes after them.", "values": {"log_moment_slope_with_log_volume": 0.45, "hydrostatic_bulk_modulus_GPa": 181}, "structure": {"cell": {"a": 2.883, "c": 5.701}, "sites": [["V", "1a", 0, 0, 0], ["Co", "1b", 0.5, 0.5, 0.2346], ["Ni", "1b", 0.5, 0.5, 0.7523], ["Zn", "1a", 0, 0, 0.4955]], "relaxed_in": "r²SCAN", "starting_structure": "a calculated one from the Alexandria database"}, "ground_state": {"method": "r²SCAN", "program": "dft", "energy_above_hull_meV_per_atom": 54, "magnetic_order": "ferromagnetic"}, "notes_on_the_results": {"notes": ["With 2% less and more volume (steps of 0.02 in ln V), and the shape and atoms relaxed, in the same magnetic order, the pressure changes by +3.81 and −3.45 GPa, which is a bulk modulus of 181 GPa. Each 1% of volume changes a by 0.29% and c by 0.41%.", "The integral of the spin density's size, which is 0.60 μB per atom, changes by −0.99% when squeezed and by +0.82% when stretched, so d ln m/d ln V is 0.45. The net moment changes by −0.012 and +0.008 μB per formula unit.", "In this method a strain lowers the structure's energy, so it is mechanically unstable, and these results are for it with its symmetry kept.", "The remaining notes are on the crystal's structure and ground state.", "The crystal's relaxation moved far from the starting structure."]}, "run_times": {"this_property": ["r²SCAN relaxation in a fixed cell, 5 runs (4 atoms, 4,096 k-points, spin-polarised): from 22 s (1 step) to 88 s (3 steps) on 16 vCPUs (Intel Xeon), summing to 4.3 min."]}}